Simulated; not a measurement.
{"formula": "La3Al2Si4", "space_group": "C2/m", "property": "Bader charges", "method": {"name": "r²SCAN, with Bader's analysis of the density", "program": "our DFT code", "known_error": "In our tests on over 100 crystals, our DFT code's and VASP's mean charges of an element differed by 0.01 e in the median, and by about 0.3 e at most, in perchlorates, where our DFT code's match a calculation with all the electrons."}, "notes": ["Sites are numbered by element in the order of the structure's list, and are given only where an element's atoms differ by 0.05 e or more.", "A Bader charge is not an oxidation state: in a salt it's usually smaller, and in an alloy it also counts how the atoms share the space.", "Our own script averages the atoms' charges, and gives any maximum of the density on a bond between two like atoms of a non-metal or metalloid to those atoms.", "Electrons between the atoms, as in an electride, count as an atom's unless the density has a maximum there."], "structure": {"cell": {"a": 11.624, "b": 4.193, "c": 8.813, "beta": 110.85}, "sites": [["La", "2a", 0, 0, 0], ["La", "4i", 0.386, 0, 0.3112], ["Al", "4i", 0.3184, 0, 0.677], ["Si", "4i", 0.1072, 0, 0.4026], ["Si", "4i", 0.2743, 0, 0.9461]], "relaxed_in": "r²SCAN", "starting_structure": "a calculated one from the Alexandria database"}, "values": {"mean_charges_e": {"La": 1.32, "Al": 1.35, "Si": -1.66}, "charges_of_unlike_sites_e": {"La1": 1.38, "La2": 1.28, "Si1": -2.08, "Si2": -1.25}, "mean_basin_volumes_Å3": {"La": 23.1, "Al": 10.9, "Si": 27.4}}, "ground_state": {"method": "r²SCAN", "program": "our DFT code", "energy_above_hull_meV_per_atom": 94, "magnetic_order": "none"}, "notes_on_the_results": {"notes": ["The remaining notes are on the crystal's structure and ground state.", "Another structure of this formula, one from Alexandria in space group C2/m too but with its atoms arranged differently, lies 59 meV per atom below the crystal."]}, "run_times": {"this_property": ["Our DFT code, r²SCAN single point with Bader charges (9 atoms, 480 k-points): 12 s on 16 vCPUs (Intel Xeon)."]}}